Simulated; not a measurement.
{"formula": "CsPbI2Br", "space_group": "Pnma", "property": "relaxed structure and ground state", "method": {"name": "revPBE", "program": "dft", "in_general": "The crystal is relaxed with density functional theory in a plane-wave PAW code, using revPBE, a GGA functional, with spin. DFT starts from a learned potential's guess (PET-MAD or PET-OMat) where that lies near the starting structure, and from the starting structure too where the guess goes far. A few collinear magnetic orders are tried wherever a moment survives, and the relaxation keeps the starting symmetry unless such an order lowers it. All this is at 0 K, for perfectly ordered crystals, without zero-point energy, spin–orbit coupling, a Hubbard U or long-range dispersion forces.", "caveats": ["Spin–orbit coupling, which is left out, may narrow this gap. In our tests on 186 insulators with lead, pooled over methods from PBE and r²SCAN to hybrids and G₀W₀, it took 0.3 eV off the gap in the median, and up to 1.4.", "The real perovskite has I and Br mixed. This is an ordered model of it."]}, "structure": {"cell": {"a": 9.245, "b": 12.09, "c": 9.017}, "sites": [["Cs", "4c", 0.0638, 0.25, 0.5109], ["Pb", "4a", 0, 0, 0], ["I", "8d", 0.2109, 0.5408, 0.709], ["Br", "4c", 0.478, 0.25, 0.5752]], "relaxed_in": "revPBE", "starting_structure": "a guess, made by putting Br on a third of the I sites of the black orthorhombic CsPbI3 from the Crystallography Open Database", "before_relaxation": {"space_group": "Pnma", "cell": {"a": 8.708, "b": 12.264, "c": 8.427}, "sites": [["Cs", "4c", 0.0616, 0.25, 0.4799], ["Pb", "4a", 0, 0, 0], ["I", "8d", 0.1987, 0.5327, 0.6955], ["Br", "4c", 0.497, 0.25, 0.5646]]}}, "values": {"volume_Å3_per_atom": 50.39, "density_g_per_cm3": 4.44, "formation_energy_eV_per_atom": -1.135, "band_gap_eV": 2.01, "least_direct_gap_eV": 2.01, "magnetic_order": "none"}, "notes_on_the_results": {"notes": ["Relaxed CsPbI₂Br: space group Pnma, 20 atoms in the primitive cell, 50.39 Å³ per atom, 4.44 g/cm³", "Neighbours: Cs has 2 Br at 3.82 and 3.87 Å and 6 I (2 at 4.10, 2 at 4.17 and 2 at 4.26 Å). Pb has 2 Br at 3.10 Å and 4 I at 3.31 Å [PbBr₂I₄ octahedron]. I has 2 Pb at 3.31 Å (155° apart) and 3 Cs (1 at 4.10, 1 at 4.17 and 1 at 4.26 Å). Br has 2 Pb at 3.10 Å (154° apart) and 2 Cs at 3.82 and 3.87 Å.", "DFT ends in this structure both from the starting structure and from a learned potential's guess.", "Formation energy: −1.135 eV per atom, from bcc Cs (space group Im-3m), fcc Pb (space group Fm-3m), solid I₂ (space group Cmce) and solid Br₂ (space group Cmce).", "Magnetism: no moments survive from a start with parallel spins.", "Band gap (revPBE): 2.01 eV, direct, at Γ. Spin–orbit coupling, which is left out, may narrow this gap. In our tests on 186 insulators with lead, pooled over methods from PBE and r²SCAN to hybrids and G₀W₀, it took 0.3 eV off the gap in the median, and up to 1.4."]}, "run_times": {"this_calculation": ["The learned potential PET-MAD, first guess at the structure, which DFT may not use (20 atoms): 11 s on 4 vCPUs (AMD EPYC).", "revPBE single point, 2 runs (20 atoms, 18 k-points, spin-polarised): 33 s each on 4 vCPUs (AMD EPYC).", "revPBE relaxation, 2 runs (20 atoms): 11 s (36 k-points, 2 steps) and 14 s (18 k-points, 6 steps) on 16 vCPUs (AMD EPYC).", "revPBE relaxation, 2 runs (20 atoms, 8 k-points): 14 s (2 steps) and 27 s (5 steps) on 4 vCPUs (AMD EPYC).", "revPBE single point with band energies (20 atoms, 12 k-points, bands at 47 k-points): 17 s on 16 vCPUs (AMD EPYC).", "revPBE single point with band energies (20 atoms, 12 k-points, bands at 4 k-points): 16 s on 4 vCPUs (AMD EPYC).", "Together these used 20 vCPU-minutes."]}}